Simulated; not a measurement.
{"material": "amorphous B₀.₇Ca₀.₃O₁.₃₅ on GaN", "family": "amorphous insulators on GaN and silicon carbide", "design": {"channel": "GaN", "host": "B", "guest": "Ca", "share": 0.3, "nitrogen": 0}, "what": "one cell of amorphous B₀.₇Ca₀.₃O₁.₃₅", "formula": "Ca16B38O73", "method": "Quenched from the melt with the learned potential PET-MAD, which also gave the vibrations, and relaxed with its cell in r²SCAN (our DFT code). The gap with vibrations is from one snapshot, so its difference from the gap at rest is noisy. A gap is at Γ. It passes over one filled level for every 20 anions, and up to as many empty ones that are spread over fewer than ten atoms. The optical permittivity is from r²SCAN in VASP.", "check_against_measurements": {"summary": "Barriers for holes were compared with 18 photoemission values from three groups, mostly of simple oxides on GaN. A change of insulator within one group's values was 0.63 eV off, against 1.03 eV for predicting no change, but among the metal oxides alone it was hardly better than predicting no change. Barriers for electrons failed the same check (1.6 eV off, no better than no change), and oxynitrides, the interface's own dipole and the other properties are unchecked.", "properties": {"barrier for holes": {"bar": "missed, with an error in a change of 0.63 eV, where 0.5 was allowed and predicting no change gives 1.03", "least_change_taken_as_resolved": "0.65 eV"}}, "failed": {"barrier for electrons": "an error in a change of 1.63 eV, against a bar of 0.50 and 1.60 for predicting no change"}}, "known_limit": "Against 12 measured cases on GaN and SiC, ten of this method's conduction edges were within about 0.8 eV, as often high as low. MgO's was about 3 eV too low, and that of an oxide of Al and Ti 1.5 eV too high. So a change in the barrier for electrons between insulators was no better than predicting none.", "caveats": ["By our own rule, a cell is partly crystallised if its cations' strongest Bragg peak is over half a perfect crystal's. Glassy ones have 0.15 to 0.4 of it, and some lie between.", "The hybrid's gaps of these glasses can miss those of real films by about 2 eV either way. Silica's is 9.9 eV against a measured 8.9 (Afanas'ev and Stesmans, 2000), and MgO's barriers on GaN are 2.3 eV for holes and 0.1 for electrons, against a measured 1.2 and 2.8 (Supardan and colleagues, 2019)."], "quench_ps": 14.4, "partly_crystallised": false, "density_g_cm3": 2.045, "optical_permittivity_zz": 2.225, "gap_ev": {"r2scan": 4.91, "hse06": 5.952, "dielectric_dependent_pbe0": 8.648, "dielectric_dependent_pbe0_with_vibrations": 8.446}, "cations": {"B": {"anions_around": 2.816, "median_bond_angstrom": 1.371}, "Ca": {"anions_around": 6.312, "median_bond_angstrom": 2.378}}, "largest_force_left_ev_angstrom": 0.041, "structure_from_learned_potential": {"lattice_angstrom": [[12.555, 0.0, 0.0], [0.0, 12.555, 0.0], [0.0, 0.0, 12.555]], "sites_fractional": [["B", 0.562, 0.9885, 0.5039], ["O", 0.5968, 0.9435, 0.4124], ["O", 0.4992, 0.1271, 0.1427], ["Ca", 0.1749, 0.5167, 0.7563], ["B", 0.003, 0.7044, 0.3424], ["B", 0.2818, 0.2566, 0.1192], ["O", 0.6395, 0.0919, 0.0517], ["B", 0.7161, 0.074, 0.5422], ["O", 0.4403, 0.2545, 0.756], ["O", 0.4998, 0.9446, 0.5804], ["O", 0.9766, 0.0593, 0.3066], ["O", 0.7747, 0.6673, 0.4527], ["B", 0.9176, 0.2931, 0.3599], ["O", 0.7455, 0.0079, 0.6175], ["B", 0.1551, 0.2999, 0.5866], ["O", 0.5662, 0.7555, 0.4259], ["B", 0.3941, 0.5553, 0.5553], ["O", 0.943, 0.227, 0.4504], ["O", 0.0852, 0.6166, 0.644], ["O", 0.7953, 0.6199, 0.8], ["O", 0.3277, 0.4478, 0.3774], ["B", 0.7498, 0.2848, 0.7825], ["Ca", 0.4717, 0.885, 0.8511], ["O", 0.6422, 0.9177, 0.8343], ["O", 0.3196, 0.3453, 0.1439], ["O", 0.1337, 0.3678, 0.6567], ["O", 0.8701, 0.3393, 0.9978], ["O", 0.7276, 0.6003, 0.6184], ["Ca", 0.8836, 0.9141, 0.2273], ["B", 0.1283, 0.8759, 0.1388], ["O", 0.4941, 0.5779, 0.2446], ["O", 0.7977, 0.3249, 0.3597], ["Ca", 0.6268, 0.2327, 0.3783], ["B", 0.0715, 0.1862, 0.9174], ["B", 0.0041, 0.6023, 0.5819], ["O", 0.6609, 0.4019, 0.4626], ["B", 0.8071, 0.7527, 0.3898], ["B", 0.1179, 0.5446, 0.0105], ["O", 0.4262, 0.4392, 0.7258], ["O", 1.0, 0.1229, 0.9379], ["B", 0.5302, 0.0549, 0.0604], ["O", 0.7956, 0.8099, 0.7919], ["O", 0.2665, 0.9231, 0.8461], ["B", 0.9452, 0.457, 0.4498], ["B", 0.5732, 0.6124, 0.1829], ["B", 0.0756, 0.5838, 0.206], ["O", 0.4983, 0.7171, 0.9162], ["O", 0.2263, 0.5561, 0.03], ["B", 0.3877, 0.3518, 0.767], ["O", 0.0408, 0.8484, 0.1774], ["B", 0.8079, 0.6368, 0.5544], ["O", 0.464, 0.0708, 0.7958], ["B", 0.7152, 0.5872, 0.7285], ["O", 0.734, 0.8295, 0.3622], ["O", 0.6774, 0.6074, 0.2272], ["O", 0.241, 0.1696, 0.0896], ["O", 0.8296, 0.8802, 0.0479], ["Ca", 0.5881, 0.4103, 0.6393], ["O", 0.3043, 0.1616, 0.8517], ["B", 0.4911, 0.6589, 0.0043], ["O", 0.4725, 0.9853, 0.0097], ["B", 0.7646, 0.3954, 0.4384], ["O", 0.9494, 0.0732, 0.5525], ["O", 0.4557, 0.7911, 0.6856], ["O", 0.0927, 0.9359, 0.746], ["B", 0.6266, 0.8353, 0.4011], ["B", 0.3905, 0.3696, 0.3874], ["O", 0.3036, 0.5977, 0.8575], ["B", 0.3094, 0.585, 0.9614], ["B", 0.7467, 0.9082, 0.8227], ["O", 0.0752, 0.5248, 0.915], ["O", 0.3487, 0.8397, 0.5355], ["Ca", 0.8241, 0.0563, 0.9939], ["O", 0.4575, 0.2961, 0.3981], ["O", 0.765, 0.2195, 0.8774], ["O", 0.6561, 0.235, 0.1929], ["O", 0.4922, 0.539, 0.5401], ["O", 0.78, 0.1378, 0.4794], ["O", 0.2216, 0.9741, 0.4588], ["O", 0.9338, 0.2418, 0.2585], ["O", 0.9074, 0.656, 0.5905], ["O", 0.17, 0.5641, 0.2504], ["O", 0.6043, 0.0916, 0.5221], ["Ca", 0.2972, 0.0245, 0.0031], ["B", 0.4418, 0.8524, 0.6028], ["O", 0.57, 0.6544, 0.0812], ["Ca", 0.6425, 0.0819, 0.754], ["B", 0.8913, 0.1427, 0.4964], ["Ca", 0.8062, 0.3407, 0.1657], ["O", 0.8144, 0.3717, 0.8137], ["O", 0.8039, 0.5224, 0.1165], ["O", 0.8001, 0.7164, 0.1352], ["Ca", 0.6001, 0.5868, 0.3999], ["Ca", 0.4598, 0.6226, 0.7664], ["O", 0.9913, 0.631, 0.2597], ["O", 0.2154, 0.9037, 0.0981], ["O", 0.0502, 0.5564, 0.0984], ["O", 0.8119, 0.9952, 0.8235], ["O", 0.9771, 0.3919, 0.3704], ["O", 0.8412, 0.4573, 0.4873], ["O", 0.0144, 0.5254, 0.497], ["Ca", 0.3306, 0.517, 0.1902], ["Ca", 0.1813, 0.575, 0.4336], ["B", 0.7652, 0.613, 0.1555], ["B", 0.2839, 0.9082, 0.4959], ["O", 0.6881, 0.2642, 0.7018], ["O", 0.3006, 0.5798, 0.5788], ["Ca", 0.0912, 0.0994, 0.436], ["O", 0.6261, 0.5407, 0.7603], ["B", 0.1795, 0.9268, 0.7947], ["O", 0.8662, 0.0944, 0.1593], ["B", 0.6054, 0.1632, 0.136], ["B", 0.8249, 0.3113, 0.9091], ["B", 0.9271, 0.1292, 0.2409], ["B", 0.8224, 0.7752, 0.0446], ["O", 0.1434, 0.2552, 0.8912], ["O", 0.2891, 0.3493, 0.8233], ["O", 0.1809, 0.231, 0.5187], ["O", 0.0848, 0.7187, 0.4048], ["O", 0.8392, 0.7109, 0.9521], ["B", 0.2485, 0.2548, 0.8549], ["O", 0.4019, 0.5936, 0.0246], ["Ca", 0.8998, 0.5261, 0.9641], ["O", 0.907, 0.7686, 0.354], ["B", 0.4071, 0.1577, 0.7988], ["B", 0.8077, 0.7178, 0.8471], ["Ca", 0.9174, 0.9595, 0.6846]]}, "structure_after_r2scan": {"lattice_angstrom": [[12.728, 0.392, -0.19], [0.392, 11.827, -0.212], [-0.19, -0.212, 11.995]], "sites_fractional": [["B", 0.5552, 0.0248, 0.5068], ["O", 0.5769, 0.983, 0.4039], ["O", 0.5322, 0.1274, 0.1818], ["Ca", 0.1584, 0.5634, 0.7224], ["B", 0.9726, 0.6911, 0.3363], ["B", 0.3, 0.2292, 0.1159], ["O", 0.6556, 0.0867, 0.0656], ["B", 0.7143, 0.0886, 0.5539], ["O", 0.4267, 0.2334, 0.7648], ["O", 0.5035, 0.9784, 0.5902], ["O", 0.025, 0.0661, 0.306], ["O", 0.7648, 0.6845, 0.432], ["B", 0.9355, 0.3027, 0.3949], ["O", 0.7354, 0.0141, 0.6291], ["B", 0.1902, 0.3004, 0.5803], ["O", 0.5559, 0.784, 0.408], ["B", 0.3562, 0.5884, 0.5338], ["O", 0.9486, 0.2156, 0.4773], ["O", 0.0411, 0.7157, 0.6784], ["O", 0.7769, 0.6072, 0.7882], ["O", 0.3136, 0.4353, 0.3693], ["B", 0.7487, 0.2848, 0.7872], ["Ca", 0.5474, 0.875, 0.8779], ["O", 0.6843, 0.989, 0.8602], ["O", 0.3303, 0.3277, 0.1297], ["O", 0.1844, 0.4069, 0.5875], ["O", 0.9115, 0.3195, 0.988], ["O", 0.7003, 0.64, 0.6016], ["Ca", 0.9391, 0.9257, 0.2184], ["B", 0.1748, 0.8342, 0.1265], ["O", 0.4882, 0.554, 0.2478], ["O", 0.8207, 0.3416, 0.3771], ["Ca", 0.6353, 0.2428, 0.3741], ["B", 0.0679, 0.1779, 0.9156], ["B", 0.9733, 0.6593, 0.6177], ["O", 0.6668, 0.4154, 0.4659], ["B", 0.7906, 0.7762, 0.3692], ["B", 0.11, 0.5499, 0.9813], ["O", 0.4099, 0.4285, 0.7206], ["O", 0.013, 0.0983, 0.9292], ["B", 0.5539, 0.0458, 0.0928], ["O", 0.7183, 0.7985, 0.815], ["O", 0.2405, 0.9156, 0.8259], ["B", 0.9414, 0.4685, 0.5224], ["B", 0.5673, 0.5752, 0.1828], ["B", 0.0615, 0.5794, 0.1846], ["O", 0.4974, 0.7045, 0.9156], ["O", 0.2148, 0.5644, 0.0101], ["B", 0.3708, 0.3413, 0.7642], ["O", 0.0853, 0.8273, 0.1656], ["B", 0.7824, 0.6757, 0.5456], ["O", 0.4486, 0.0452, 0.8289], ["B", 0.6949, 0.5926, 0.7068], ["O", 0.7173, 0.8613, 0.3488], ["O", 0.6711, 0.5709, 0.2276], ["O", 0.2675, 0.1324, 0.0956], ["O", 0.8348, 0.8721, 0.0704], ["Ca", 0.5569, 0.393, 0.6178], ["O", 0.288, 0.1523, 0.8585], ["B", 0.4837, 0.6363, 0.9988], ["O", 0.4988, 0.9677, 0.0454], ["B", 0.7722, 0.4076, 0.4598], ["O", 0.9344, 0.0291, 0.5315], ["O", 0.4922, 0.812, 0.6981], ["O", 0.1187, 0.961, 0.6621], ["B", 0.6123, 0.8673, 0.3857], ["B", 0.392, 0.3746, 0.4027], ["O", 0.291, 0.6186, 0.8381], ["B", 0.2971, 0.5936, 0.9442], ["B", 0.7589, 0.9091, 0.8287], ["O", 0.0695, 0.5325, 0.8791], ["O", 0.3712, 0.8462, 0.5488], ["Ca", 0.8327, 0.0464, 0.9845], ["O", 0.4709, 0.3166, 0.4402], ["O", 0.7787, 0.2117, 0.8792], ["O", 0.678, 0.2534, 0.1946], ["O", 0.4548, 0.5663, 0.5337], ["O", 0.7772, 0.145, 0.4852], ["O", 0.2396, 0.9448, 0.4193], ["O", 0.9721, 0.2645, 0.2865], ["O", 0.8726, 0.7116, 0.5954], ["O", 0.152, 0.5501, 0.2376], ["O", 0.6017, 0.1278, 0.5352], ["Ca", 0.3213, 0.9817, 0.9886], ["B", 0.4622, 0.8742, 0.6143], ["O", 0.5636, 0.6085, 0.0738], ["Ca", 0.6004, 0.1018, 0.7411], ["B", 0.8886, 0.1262, 0.4986], ["Ca", 0.8362, 0.3256, 0.1646], ["O", 0.8254, 0.365, 0.8084], ["O", 0.8022, 0.505, 0.0984], ["O", 0.7647, 0.706, 0.1373], ["Ca", 0.5904, 0.601, 0.4084], ["Ca", 0.4481, 0.6296, 0.7501], ["O", 0.9738, 0.6321, 0.2346], ["O", 0.2636, 0.8401, 0.085], ["O", 0.0413, 0.5548, 0.0702], ["O", 0.8613, 0.9235, 0.8243], ["O", 0.9914, 0.4031, 0.4418], ["O", 0.8353, 0.4652, 0.5369], ["O", 0.9963, 0.5427, 0.5894], ["Ca", 0.3203, 0.512, 0.1797], ["Ca", 0.1429, 0.5196, 0.4237], ["B", 0.7496, 0.5919, 0.1486], ["B", 0.3064, 0.897, 0.4804], ["O", 0.6718, 0.2735, 0.7148], ["O", 0.2612, 0.6159, 0.5504], ["Ca", 0.0996, 0.0639, 0.4802], ["O", 0.6118, 0.5373, 0.7277], ["B", 0.1804, 0.9371, 0.7441], ["O", 0.9018, 0.1226, 0.1619], ["B", 0.6286, 0.1682, 0.1499], ["B", 0.8502, 0.2969, 0.9029], ["B", 0.9691, 0.1471, 0.2501], ["B", 0.8099, 0.7655, 0.0568], ["O", 0.1276, 0.2585, 0.8901], ["O", 0.2695, 0.3461, 0.8118], ["O", 0.1987, 0.1945, 0.5731], ["O", 0.0335, 0.6748, 0.4239], ["O", 0.827, 0.7013, 0.9535], ["B", 0.2305, 0.2529, 0.8529], ["O", 0.3893, 0.5847, 0.0123], ["Ca", 0.9, 0.5138, 0.9409], ["O", 0.8907, 0.783, 0.3354], ["B", 0.39, 0.1393, 0.8157], ["B", 0.7752, 0.7056, 0.8522], ["Ca", 0.9427, 0.8983, 0.6642]]}, "run_times": ["r²SCAN and HSE06 on the channel's crystal in our DFT code (4 atoms): 11 s on 16 vCPUs (Intel Xeon).", "melt, quench and vibrations of the glass with PET-MAD, 6 runs (127 atoms): 3,410 to 4,682 s each on 4 vCPUs (AMD EPYC).", "r²SCAN relaxation of the glass in our DFT code, 6 runs (127 atoms): 253 to 1,077 s each on 16 vCPUs (AMD EPYC, Intel Xeon).", "levels of the glass in our DFT code, once with HSE06 and twice with dielectric-dependent PBE0, 6 runs (127 atoms): 277 to 637 s each on 16 vCPUs (AMD EPYC, Intel Xeon).", "melt and quench of the insulator on the channel with PET-MAD, 10 runs (311 atoms): 956 to 3,292 s each on 16 vCPUs (AMD EPYC, Intel Xeon).", "r²SCAN relaxation of the stack in our DFT code, 10 runs (401 atoms): 526 to 1,733 s each on 16 vCPUs (AMD EPYC, Intel Xeon)."]}